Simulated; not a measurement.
{"formula": "AgF2", "space_group": "Cmce", "property": "magnetic ground state among collinear orders", "method": {"name": "r²SCAN", "program": "dft", "known_error": "On insulators without a U in our tests, it told rightly whether a magnet has a net moment or is an antiferromagnet in 124 of 135, missed measured ordered moments by 0.4 μB on average, and gave an order to 9 of 22 that really have none."}, "notes": ["The moments are spins alone, and a site's is that within a sphere whose radius is about 0.4 of its atom's shortest bond."], "caution": "Some of these results are doubtful; see the notes after them.", "values": {"magnetic_order": "antiferromagnetic", "kind_of_order_is_decided_in_this_method": true, "net_moment_μB_per_formula_unit": 0.0, "site_moments_μB": {"Ag": [0.48, -0.48]}, "list_of_orders": [{"order": "the ground state's order (spins opposed in all of the Ag–Ag pairs at 3.80 Å, all at 3.86 Å and none at 4.00 Å)", "energy_meV_per_magnetic_atom": -53}, {"order": "spins opposed in all of the Ag–Ag pairs at 3.80 Å, half at 3.86 Å and half at 4.00 Å", "energy_meV_per_magnetic_atom": -52}, {"order": "spins opposed in all of the Ag–Ag pairs at 3.80 Å, none at 3.86 Å and all at 4.00 Å", "energy_meV_per_magnetic_atom": -51}, {"order": "spins opposed in half of the Ag–Ag pairs at 3.80 Å, half at 3.86 Å and none at 4.00 Å", "energy_meV_per_magnetic_atom": -32}, {"order": "parallel spins", "energy_meV_per_magnetic_atom": 0}]}, "structure": {"cell": {"a": 5.653, "b": 5.722, "c": 5.173}, "sites": [["Ag", "4a", 0, 0, 0], ["F", "8e", 0.25, 0.1473, 0.25]], "relaxed_in": "r²SCAN", "starting_structure": "a calculated one from the Materials Project"}, "ground_state": {"method": "r²SCAN", "program": "dft", "energy_above_hull_meV_per_atom": 0}, "notes_on_the_results": {"notes": ["By their coarse meshes of k-points, the list's energies can be several meV off.", "The crystal's relaxation began in space group P2_1/c with 6 atoms in the primitive cell, and ended within 0.03 Å of the higher symmetry of space group Cmce.", "Spins are opposed in all of the Ag–Ag pairs at 3.83 Å and in all at 3.86 Å. The spins form alternating (001) layers, 2.6 Å apart.", "This is the lowest state found from 16 collinear starts. The list's distances and energies, per Ag, are from rougher runs with fewer k-points, on the structure relaxed from parallel spins. With the two compared states relaxed and with the full k-points, this state lies 67 meV per Ag below parallel spins. The list leaves out further states, from −31 up. In the list, the state at 0 is a metal.", "Without a U, the gap in r²SCAN of a compound with moments on an open d shell can be several times too narrow."]}}